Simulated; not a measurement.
{"property": "migration barrier of a dopant or an impurity", "host": "Ge", "host_structure": "diamond-cubic", "guest": "Zn", "defect": "interstitial Zn", "charge": 2, "unpaired_electrons": 0, "choice_of_charge": "A rough first look in r²SCAN tried the charges +2 and 0. This one was taken as the lowest of those over part of the gap. It needn't be the stable one at a given Fermi level.", "definition": "The highest point of the lowest path that was found on which the guest can travel without end in at least one direction, counted from the defect's lowest form (a form is a relaxed local minimum), at a fixed charge and spin. As for diffusion in equilibrium, the path needn't pass through that form, though a guest that starts there has to get out of it first. The guest may take a host atom's site while that atom stays beside it (within 3.3 Å for the lowest form, unless the path has a lower one, and about 4.7 Å on the way, or 0.3 Å more in the larger cell). It leaves out the energy to form the defect, and any trapping at others.", "method": "Plane-wave PAW DFT in our DFT code, on the host's r²SCAN lattice, with the supercell fixed and all atoms free. Forms were relaxed from many starts and joined by climbing-image elastic bands, in r²SCAN at 420 eV, in 64 sites with 2×2×2 k-points. The search then went on from its low forms and hops in 216 sites with one mean-value k-point. In all it took 32 relaxations and 9 bands in r²SCAN. r²SCAN's barrier is from single points on the deciding structures, at 520 eV with 2×2×2 k-points. HSE06's adds to each of those the change from r²SCAN to HSE06 in the 64-site cell, where both relaxed the forms and the bands. HSE06 had no search of its own. The barrier has no spin polarisation. Single points at 420 eV, with the searches' k-points, then tested the lowest form and the highest saddle against r²SCAN's triplet and, if that lay under 2.5 eV above, against a start with opposite spins. Warnings about magnetism can come from those. A charged cell has a uniform background, and no correction, which would nearly cancel in a barrier. There is no zero-point, thermal, spin–orbit or added dispersion term.", "known_errors": "Against measured barriers of interstitials, r²SCAN missed 13 in covalent semiconductors, mostly silicon, by 0.11 eV on average (at worst 0.75 too low); 5 of H, Li and He in TiO₂, SnO₂ and In₂O₃ by 0.42 eV on average (at worst 1.15 too low); and 10 loosely measured ones, most in nitrides, by 0.43 eV on average (at worst 1.15 too low). HSE06 did about as well. None was of a halogen or in HfO₂, ZrO₂ or Al₂O₃, and a measured barrier can include trapping or be along a harder direction. The search can miss a lower form or path. A second one, with other random starts and twice the effort, moved 3 of 97 barriers by over 0.1 eV. VASP, on the same structures, came within 0.02 eV of 18 r²SCAN barriers of closed-shell defects in hosts with a gap, on average, and 0.11 at worst.", "migration_barrier_eV": {"r2SCAN": 0.18, "HSE06": 0.25}, "r2SCAN_barrier_is_for_travel": "in all three dimensions", "directions": {"about": "These are r²SCAN's as relaxed, and those by extent count from form A. Directions and planes are in the conventional cell, and stand for their equivalents, which together may span more dimensions than one path does. All but the lowest had a lighter search, and so are upper bounds.", "r2SCAN_barriers_by_extent_of_travel_eV": {"in all three dimensions": 0.2}}, "path": {"about": "Structures and energies here are r²SCAN's as relaxed, before the final single points, and energies count from form A. A letter stands for all of a form's copies by symmetry, and a hop may be taken either way. Up to five of the lowest forms are listed, with those on the path. Other atoms than those named may lie well off their sites.", "forms": {"A": {"r2SCAN_energy_eV": 0.0, "is": "Zn between the sites. Nearest to the guest are 4 Ge at 2.56 Å and 6 Ge at 2.89 to 2.90 Å."}}, "hops": [{"hop": 1, "between": ["A", "A"], "largest_moves": "Zn by 2.5 Å", "r2SCAN_energies_along_it_eV": [0.0, 0.13, 0.2, 0.18, 0.07, 0.0], "is_the_highest": true}], "a_sequence_of_hops_that_repeats": [1], "at_the_highest_saddle": "Nearest to the guest are 6 Ge at 2.50 Å."}, "r2SCAN_as_relaxed_by_sites_in_the_supercell_eV": {"64": 0.16, "216": 0.2, "64, for the larger cell's form and saddle": 0.16}, "structures": {"about": "The cells are the host's r²SCAN ones. The atoms are those within 4.5 Å of the guest, in Å from it, as r²SCAN relaxed them. The saddle needn't lie beside the lowest form.", "space_group": "Fd-3m (227)", "conventional_cell_ang": [[5.675, 0.0, 0.0], [0.0, 5.675, 0.0], [0.0, 0.0, 5.675]], "supercell_ang": [[0.0, -17.025, 0.0], [-17.025, 0.0, 0.0], [0.0, 0.0, -17.025]], "lowest_form": ["Zn 0.00 0.00 0.00", "Ge -1.47 1.48 -1.47", "Ge -1.47 -1.47 1.49", "Ge 1.49 -1.48 -1.47", "Ge 1.48 1.48 1.48", "Ge -2.89 0.00 0.01", "Ge 0.01 0.00 -2.89", "Ge 0.01 -2.89 0.01", "Ge 2.90 0.00 0.01", "Ge 0.01 2.90 0.01", "Ge 0.01 0.00 2.90"], "highest_saddle": ["Zn 0.00 0.00 0.00", "Ge 0.75 2.27 0.75", "Ge -2.27 -0.75 0.75", "Ge 2.27 0.75 -0.75", "Ge -0.75 -2.27 -0.75", "Ge -0.75 0.75 2.27", "Ge 0.75 -0.75 -2.27", "Ge -2.13 2.13 -2.13", "Ge 2.13 -2.13 2.13", "Ge -3.58 0.73 -0.73", "Ge 0.73 -0.73 3.58", "Ge -0.73 3.58 -0.73", "Ge -0.73 0.73 -3.58", "Ge 3.58 -0.73 0.73", "Ge 0.73 -3.58 0.73"]}, "warnings_in_any_run_including_those_set_aside": {"cutoff_below_recommended": "The cutoff of 420 eV is below the recommended 500 eV.", "lost_moment": "An atom or the cell lost its initial magnetic moment."}, "run_times": ["a first look at one charge, with several r²SCAN relaxations side by side, in our DFT code (65 atoms): 369 s on 16 vCPUs (AMD EPYC).", "a stretch of the search, which is many r²SCAN relaxations and elastic bands, in our DFT code (65 atoms): 3,054 s on 16 vCPUs (AMD EPYC).", "r²SCAN single point, in our DFT code, 2 runs (65 atoms): 46 to 68 s each on 16 vCPUs (AMD EPYC).", "a stretch of the search, which is many r²SCAN relaxations and elastic bands, in our DFT code (217 atoms): 1,750 s on 32 vCPUs (AMD EPYC).", "r²SCAN single point, at the higher cutoff and on the finer mesh, in our DFT code, 2 runs (217 atoms): 490 to 621 s each on 16 vCPUs (AMD EPYC).", "relaxations in r²SCAN and then in HSE06, in our DFT code (65 atoms): 323 s on 16 vCPUs (AMD EPYC).", "elastic bands in r²SCAN and then in HSE06, with their ends' relaxations, in our DFT code (65 atoms): 1,321 s on 16 vCPUs (AMD EPYC).", "HSE06 single point, in our DFT code (65 atoms): 248 s on 16 vCPUs (AMD EPYC).", "r²SCAN single points that test a closed shell against spin-polarised states, in our DFT code (217 atoms): 662 s on 32 vCPUs (AMD EPYC).", "r²SCAN and HSE06 single points that test a closed shell against spin-polarised states, in our DFT code, 2 runs (65 atoms): 1,474 to 1,546 s each on 16 vCPUs (AMD EPYC)."]}